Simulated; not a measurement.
{"formula": "ScCmSe3", "space_group": "Cmcm", "property": "relaxed structure and formation energy", "method": {"name": "r²SCAN", "program": "dft", "known_error": "On compounds of Pa to Cm in our tests, with or without rVV10, it missed over 50 measured formation enthalpies by 0.07 to 0.08 eV per atom and 147 volumes by 2.2% on average."}, "notes": ["DFT took every step of the relaxation. No distortion of lower symmetry was looked for, except any that an order of spins or orbitals brings, so the crystal may be unstable against one.", "The values with spin–orbit coupling rest on a further run, with no atom moved and the spins started along c. All the others leave it out. With Pa to Cm we haven't tested the coupling's effect on the formation energy against measurement, and it can differ much between functionals and between programs.", "The hull is built from a list of measured and predicted phases of these elements, in the same method. Most of those were relaxed by a learned potential and then loosely by DFT, which in a few left the potential's cell as it was.", "In our tests the cohesive energies of 22 transition metals missed by 0.4 eV per atom on average, and a compound carries its elements' errors in proportion.", "In our tests the cohesive energies of Th to Cm missed by up to 1 eV per atom.", "The density takes Cm's mass number as 247.", "A label such as Se1 counts that element's sites, in the structure's order.", "Nearly all the compounds of Cm from which the hull is built are copies of like elements' compounds, so a missing competing phase is likelier than usual.", "Curium has no stable isotope, so this crystal is radioactive.", "Its gap is called direct or indirect in the zone of the magnetic cell, which is twice as large as the crystal's primitive cell and folds its bands.", "r²SCAN can choose the wrong magnetic order, or give one to a crystal that really has none."], "caution": "Some of these results are doubtful; see the notes after them.", "structure": {"cell": {"a": 3.929, "b": 12.731, "c": 9.706}, "sites": [["Sc", "4a", 0, 0, 0], ["Cm", "4c", 0, 0.2525, 0.25], ["Se", "4c", 0, 0.9184, 0.25], ["Se", "8f", 0, 0.3587, 0.5598]], "relaxed_in": "r²SCAN", "before_relaxation": {"source": "a guess, made by putting other elements into another crystal's structure, with its cell estimated from like compounds, by learned potentials and a fit to DFT's volumes", "space_group": "Cmcm", "cell": {"a": 3.917, "b": 12.747, "c": 9.691}, "sites": [["Sc", "4a", 0, 0, 0], ["Cm", "4c", 0, 0.2534, 0.25], ["Se", "4c", 0, 0.9219, 0.25], ["Se", "8f", 0, 0.3584, 0.5577]]}}, "values": {"formation_energy_eV_per_atom": -2.019, "energy_above_hull_meV_per_atom": 0, "cohesive_energy_eV_per_atom": 5.1, "band_gap_eV": 0.56, "gap_is_direct": true, "least_direct_gap_eV": 0.56, "density_g_per_cm3": 7.24, "volume_Å3_per_atom": 24.27, "magnetic_order": "antiferromagnetic", "kind_of_order_is_decided_in_this_method": false, "net_moment_μB_per_formula_unit": 0.0, "formation_energy_with_spin_orbit_eV_per_atom": -2.004, "band_gap_with_spin_orbit_eV": 0.47, "dimensions_of_bonding": 3, "is_polar": false, "nearest_neighbours_Å": {"Sc–Se": 2.64, "Cm–Se": 2.88}, "neighbours": {"Sc": "6 Se (2 at 2.64 and 4 at 2.73 Å) [ScSe₆ octahedron, angles 86 to 94°]", "Cm": "8 Se (2 at 2.88, 4 at 3.04 and 2 at 3.30 Å)", "Se1": "2 Sc at 2.64 Å and 2 Cm at 2.88 Å", "Se2": "2 Sc at 2.73 Å (92° apart) and 3 Cm (2 at 3.04 and 1 at 3.30 Å)"}, "shortest_distances_of_other_pairs_Å": {"Sc–Sc": 3.93, "Cm–Cm": 3.93}, "lowest_mixture_of_other_formulas": [{"formula": "Cm2Se3", "space_group": "Pnma", "share_of_atoms": 0.5, "formation_energy_eV_per_atom": -2.061, "structure_is_by_analogy": true}, {"formula": "Sc2Se3", "space_group": "Fddd", "share_of_atoms": 0.5, "formation_energy_eV_per_atom": -1.97, "structure_is_from": "the Materials Project"}], "energy_above_that_mixture_meV_per_atom": -3}, "notes_on_the_results": {"notes": ["Through its 6 Se, Sc shares edges with 2 Sc and 6 Cm, and corners with 2 Sc (Sc–Se–Sc 134°) and 4 Cm. Through its 8 Se, Cm shares faces with 2 Cm, edges with 6 Sc and 4 Cm, and corners with 4 Sc.", "The formation energy is relative to hcp Sc (ferromagnetic in r²SCAN, unlike the real metal; the moments lower that metal by about 40 meV per Sc atom), antiferromagnetic distorted double hcp Cm and trigonal Se.", "Another structure of this formula, one built by analogy with a form of GdScS₃, in space group Pnma, is level with the crystal, and its volume is about 3% larger.", "The relaxed crystal is itself among the listed phases, one built by analogy with a form of NdLuSe₃.", "The magnetic order is undecided, since the lowest states are too close to rank with confidence.", "The gap depends on the order: in r²SCAN and on the same k-points, another state, with a net moment of 7.0 μB per formula unit, has a gap that is 0.09 eV narrower.", "Spin–orbit coupling changes the gap by at most a third, and on average narrows the direct gaps by under a third of the least one, so the bands are taken not to be inverted by it. Its band edges weren't searched for again with spin–orbit coupling, so its gap with that may be too wide.", "At its size, the gap in r²SCAN is typically 20 to 40% too narrow, by our tests, and can be under half the real one."]}, "run_times": {"relaxation_and_ground_state": ["r²SCAN single point, 5 runs (10 atoms, spin-polarised): from 77 s (48 k-points) to 2.8 min (192 k-points) on 4 vCPUs (Intel Xeon), summing to 9.7 min.", "r²SCAN single point, 6 runs (20 atoms, spin-polarised): from 24 s to 62 s (both of those: 48 k-points, light settings) on 16 vCPUs (Intel Xeon), summing to 4.2 min.", "r²SCAN relaxation (10 atoms, 96 k-points, spin-polarised, 6 steps): 2.0 min on 16 vCPUs (Intel Xeon).", "r²SCAN single point with band energies, 3 runs (20 atoms, spin-polarised): from 57 s (32 k-points, bands at 10 k-points) to 3.8 min (80 k-points, bands at 77 k-points) on 16 vCPUs (Intel Xeon), summing to 5.8 min.", "r²SCAN+SOC single point with band energies (20 atoms, 32 k-points, bands at 10 k-points): 10 min on 16 vCPUs (Intel Xeon).", "Together these used 6.6 vCPU-hours."]}}